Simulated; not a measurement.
{"formula": "Y3ZnGa3Sn2", "space_group": "P-62m", "property": "plasma frequency and Fermi velocity", "method": {"name": "r²SCAN", "program": "The DFT code and BoltzTraP2 26.3.1", "known_error": "In our tests on 28 metals, its plasma frequencies missed the measured ones by 13% in the median and were mostly too high, most of all in the magnets Fe and FeSn, at 1.7 and 2.6 times the measured."}, "notes": ["BoltzTraP2 interpolated the bands from 108 irreducible k-points. The sums over the Fermi surface are at 300 K, without spin–orbit coupling. The plasma frequency is Drude's, unscreened. All electrons are taken to have one mean free path λ, which isn't calculated. Correlations that make electrons heavier are left out."], "structure": {"cell": {"a": 7.386, "c": 4.232}, "sites": [["Y", "3f", 0.3803, 0, 0], ["Zn", "1a", 0, 0, 0], ["Ga", "3g", 0.7643, 0, 0.5], ["Sn", "2d", "1/3", "2/3", 0.5]], "relaxed_in": "r²SCAN", "starting_structure": "a calculated one from the Alexandria database"}, "values": {"plasma_frequency_eV": 3.09, "rms_fermi_velocity_1e5_m_per_s": 4.77, "resistivity_times_mean_free_path_1e-16_ohm_m2": 26.8, "lowest_plasma_frequency_eV": 2.96, "highest_plasma_frequency_eV": 3.15, "resistivity_times_mean_free_path_along_best_axis_1e-16_ohm_m2": 26.3, "resistivity_times_mean_free_path_along_worst_axis_1e-16_ohm_m2": 27.8}, "ground_state": {"method": "r²SCAN", "program": "dft", "energy_above_hull_meV_per_atom": 139, "magnetic_order": "none"}, "notes_on_the_results": {"notes": ["The plasma frequency is 3.15 eV in the ab plane and 2.96 along c, with a root mean square of 3.09. On their own k-mesh, these sums have 0.36 states per eV and atom at the Fermi level.", "The resistivity times λ is 26.3 × 10⁻¹⁶ Ω m² in the ab plane and 27.8 along c, with a harmonic mean of 26.8."]}, "run_times": {"this_property": ["r²SCAN single point with band energies, 2 runs (9 atoms, 243 k-points): 26 s (bands at 48 k-points) and 38 s (bands at 108 k-points) on 4 vCPUs (Intel Xeon).", "r²SCAN single point with band energies (9 atoms, 243 k-points, bands at 320 k-points): 16 s on 16 vCPUs (Intel Xeon).", "BoltzTraP2, band interpolation and Boltzmann transport, 2 runs (9 atoms, 5 bands): 7 s (108 irreducible k-points) and 8 s (48 irreducible k-points) on 4 vCPUs (AMD EPYC).", "Together these used 9.5 vCPU-minutes."]}}